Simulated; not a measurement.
{"formula": "YTaSi", "space_group": "P4/nmm", "property": "relaxed structure and formation energy", "method": {"name": "r²SCAN", "program": "dft", "known_error": "On alloys and other crystals with few anions or none in our tests, it missed measured formation enthalpies by 0.05 eV per atom and volumes by 1.5% on average. Its competing phases and elements may have used any of our builds. Put on one zero, their energies agreed within 0.13 meV per atom in nine of ten, but about one magnetic run in fifty ended in another state."}, "notes": ["A learned potential took the relaxation's first steps, and DFT finished it. No distortion of lower symmetry was looked for, except any that an order of spins or orbitals brings, so the crystal may be unstable against one.", "The values with spin–orbit coupling rest on a further run, with no atom moved and the spins started along c. All the others leave it out.", "The hull is built from a list of measured and predicted phases of these elements, in the same method. Most of those were relaxed by a learned potential and then loosely by DFT, which in a few left the potential's cell as it was.", "In our tests the cohesive energies of 22 transition metals missed by 0.4 eV per atom on average, and a compound carries its elements' errors in proportion.", "The states at the Fermi level are averaged over about 0.1 eV.", "The formation energy is relative to hcp Y (ferromagnetic in r²SCAN, unlike the real metal; the moments lower that metal by about 40 meV per Y atom), bcc Ta and diamond Si.", "Our list of phases has no other structure of this formula, so none was compared.", "r²SCAN can give a metal moments that are too large, or that the real one lacks, and can choose the wrong order."], "values": {"formation_energy_eV_per_atom": -0.681, "energy_above_hull_meV_per_atom": 0, "cohesive_energy_eV_per_atom": 6.26, "band_gap_eV": 0.0, "states_at_fermi_level_per_eV_per_atom": 0.33, "unenhanced_sommerfeld_coefficient_mJ_per_K2_per_mol_of_atoms": 0.77, "density_g_per_cm3": 7.96, "volume_Å3_per_atom": 20.73, "magnetic_order": "ferromagnetic", "kind_of_order_is_decided_in_this_method": true, "net_moment_μB_per_formula_unit": 0.65, "formation_energy_with_spin_orbit_eV_per_atom": -0.68, "band_gap_with_spin_orbit_eV": 0.0, "states_at_fermi_level_with_spin_orbit_per_eV_per_atom": 0.34, "dimensions_of_bonding": 3, "is_polar": false, "nearest_neighbours_Å": {"Ta–Si": 2.71, "Y–Si": 2.97}, "neighbours": {"Y": "5 Si (4 at 2.97 and 1 at 3.23 Å), 4 Ta at 3.40 Å and 4 Y at 3.64 Å", "Ta": "4 Si at 2.71 Å, 4 Ta at 2.82 Å and 4 Y at 3.40 Å", "Si": "4 Ta at 2.71 Å and 5 Y (4 at 2.97 and 1 at 3.23 Å)"}, "shortest_distances_of_other_pairs_Å": {"Si–Si": 3.99}, "lowest_mixture_of_other_formulas": [{"formula": "Y5Si3", "space_group": "P6_3/mcm", "share_of_atoms": 0.533, "formation_energy_eV_per_atom": -0.784, "structure_is_from": "the Materials Project"}, {"formula": "Ta3Si", "space_group": "P4_2/n", "share_of_atoms": 0.267, "formation_energy_eV_per_atom": -0.482, "structure_is_from": "the Materials Project"}, {"formula": "Ta2Si", "space_group": "I4/mcm", "share_of_atoms": 0.2, "formation_energy_eV_per_atom": -0.611, "structure_is_from": "the Materials Project"}], "energy_above_that_mixture_meV_per_atom": -12}, "structure": {"origin_choice": 2, "cell": {"a": 3.988, "c": 7.819}, "sites": [["Y", "2c", 0.25, 0.25, 0.3525], ["Ta", "2a", 0.75, 0.25, 0], ["Si", "2c", 0.25, 0.25, 0.7653]], "relaxed_in": "r²SCAN", "before_relaxation": {"source": "a calculated one from the Open Quantum Materials Database", "space_group": "P4/nmm", "origin_choice": 2, "cell": {"a": 4.003, "c": 7.772}, "sites": [["Y", "2c", 0.25, 0.25, 0.3522], ["Ta", "2a", 0.75, 0.25, 0], ["Si", "2c", 0.25, 0.25, 0.762]]}}, "notes_on_the_results": {"notes": ["The relaxed crystal is itself among the listed phases, one from OQMD."]}, "run_times": {"relaxation_and_ground_state": ["The learned potential PET-MAD, first guess at the structure, which DFT may not use (6 atoms): 11 s on 4 vCPUs (AMD EPYC).", "r²SCAN single point, 9 runs: from 7 s (6 atoms, 64 k-points, spin-polarised) to 26 s (12 atoms, 196 k-points, spin-polarised, light settings) on 4 vCPUs (AMD EPYC), summing to 2.5 min.", "r²SCAN single point, 4 runs (spin-polarised): from 11 s (12 atoms, 192 k-points, light settings) to 27 s (24 atoms, 96 k-points, light settings) on 16 vCPUs (AMD EPYC), summing to 62 s.", "r²SCAN relaxation (6 atoms, 294 k-points, spin-polarised, 5 steps): 10 s on 16 vCPUs (AMD EPYC).", "r²SCAN single point with band energies (6 atoms, 784 k-points, bands at 178 k-points, spin-polarised): 10 s on 16 vCPUs (AMD EPYC).", "r²SCAN single point with density of states (6 atoms, 144 k-points, 1,152-point k-mesh for the density of states, spin-polarised): 21 s on 4 vCPUs (AMD EPYC).", "r²SCAN+SOC single point with density of states (6 atoms, 144 k-points, 1,152-point k-mesh for the density of states): 15 s on 16 vCPUs (AMD EPYC).", "Together these used 38 vCPU-minutes."]}}